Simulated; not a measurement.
{"formula": "Na2Ga2O2SeS", "space_group": "Pm", "property": "band gap", "method": {"name": "HSE06, without phonons or spin–orbit coupling, but for the values that name the coupling", "program": "dft", "known_error": "In our tests on 150 semiconductors to which it gave 1 to 4 eV, HSE06 missed the measured gap by 0.3 eV on average, and was up to about 1 eV too narrow in ionic ones."}, "notes": ["Coordinates of k are in the reciprocal axes of the conventional cell."], "structure": {"cell": {"a": 5.647, "b": 3.734, "c": 7.25, "beta": 90.12}, "sites": [["Na", "1a", 0, 0, 0], ["Na", "1a", 0.4884, 0, 0.5726], ["Ga", "1b", 0.0819, 0.5, 0.3967], ["Ga", "1b", 0.581, 0.5, 0.1628], ["O", "1b", 0.4102, 0.5, 0.3783], ["O", "1b", 0.9106, 0.5, 0.1816], ["Se", "1a", 0.9819, 0, 0.5898], ["S", "1a", 0.4911, 0, 0.9889]], "relaxed_in": "r²SCAN", "starting_structure": "a calculated one from the Open Quantum Materials Database"}, "values": {"band_gap_eV": 3.51, "gap_type": "indirect", "valence_top_at": "zone-boundary point k = (0, 0, 0.5)", "conduction_bottom_at": "Γ", "least_direct_gap_eV": 3.57, "least_direct_gap_at": "Γ", "band_gap_with_spin_orbit_eV": 3.49}, "ground_state": {"method": "r²SCAN", "program": "dft", "energy_above_hull_meV_per_atom": 9, "band_gap_eV": 2.94, "magnetic_order": "none"}, "notes_on_the_results": {"notes": ["The gap with spin–orbit coupling is HSE06's, less the 0.02 eV that the coupling takes from the gap in r²SCAN on this structure."]}, "run_times": {"this_property": ["HSE06 single point with band energies (8 atoms, 72 k-points, bands at 5 k-points): 12 s on 16 vCPUs (AMD EPYC).", "r²SCAN+SOC single point with band energies (8 atoms, 60 k-points, with a search for the band edges over many further k-points): 14 s on 16 vCPUs (AMD EPYC).", "Together these used 6.9 vCPU-minutes.", "Of these, the runs added for a study of the band edges with spin–orbit coupling (methods run: r²SCAN+SOC) used 3.7 vCPU-minutes.", "A calculation may also rest on runs that weren't added for it."]}}